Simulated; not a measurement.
{"formula": "Sn", "space_group": "I4_1/amd", "property": "phonon-limited electrical resistivity", "method": {"name": "Harmonic phonons and their coupling to the electrons by linear response in r²SCAN, without spin–orbit coupling, and then the Boltzmann equation, whose result our own script scales to the converged plasma energy", "program": "dft", "known_error": "In our tests it gave 0.8 to 1.4 times the measured resistivities of 15 elements, and over twice that of Cd."}, "notes": ["The mesh of phonons stands for a supercell 15 Å wide. The electrons' smearing of 0.4 eV, with which the phonons were calculated, can hide a weak charge-density wave.", "The resistivity that is given without an axis is the inverse of the conductivity's mean over directions, the mean free path is a mean too, and the plasma energy a root mean square.", "In our tests on 20 superconductors, λ in r²SCAN was typically 1.5 times the value inferred from experiment.", "The remaining notes are on the crystal's structure and ground state.", "A real form can lie above another if it is made at high pressure or temperature. DFT can also misrank two forms, as r²SCAN puts rutile above anatase, and hcp Co above bcc.", "r²SCAN puts grey tin, the reference for Sn, about 0.1 eV per atom too far below white tin, the metal (against the real difference in Mehl et al., arXiv:2010.07168). So a metal's formation energy can be about 0.1 eV too high for each Sn atom, as our fit to measured intermetallics also finds, with a wide scatter. That changes its energy above the hull only where elemental Sn is a competing phase."], "caution": "The crystal's structure or ground state is in some doubt; see the notes after the results.", "structure": {"origin_choice": 2, "cell": {"a": 5.881, "c": 3.19}, "sites": [["Sn", "4a", 0, 0.75, 0.125]], "relaxed_in": "r²SCAN", "starting_structure": "a measured one from the Crystallography Open Database"}, "values": {"resistivity_300K_microohm_cm": 11, "resistivity_by_axis_300K_microohm_cm": {"a": 9.2, "c": 16}, "resistivity_rise_300K_percent_per_K": 0.34, "resistivity_77K_microohm_cm": 2.3, "resistivity_of_8nm_wire_along_best_of_three_axes_300K_microohm_cm": 13, "current_weighted_mean_free_path_300K_nm": 8.8, "drude_lifetime_300K_fs": 5.6, "electronic_thermal_conductivity_by_wiedemann_franz_300K_W_per_m_K": 69, "plasma_energy_eV": 9.1, "root_mean_square_fermi_speed_1e6_m_per_s": 1.4, "states_of_both_spins_at_fermi_level_per_eV_per_atom": 0.44, "electron_phonon_coupling_lambda": 0.78, "transport_electron_phonon_coupling": 0.76, "phonon_energy_below_which_half_of_the_transport_coupling_lies_meV": 9.9}, "measured": ["The measured resistivity is 13.08 μΩ cm, along c, at 273 K, on a single crystal (assessed by Hall, NBS Technical Note 365, 1968).", "The measured resistivity is 9.01 μΩ cm, in the basal plane, at 273 K, on a single crystal (assessed by Hall, NBS Technical Note 365, 1968).", "A measured resistivity includes scattering by defects, and in a magnet by spins.", "Measured: electron–phonon coupling constant 0.71 (point-contact (transport-like) lambda, free-electron model, point-contact spectroscopy).", "Measured: electron–phonon coupling constant 0.6 (by McMillan's formula, inverted McMillan formula from Tc and the Debye temperature).", "Measured: resistivity 11.5 μΩ cm (polycrystal, 273 K, handbook value).", "Measured: resistivity 9.9 μΩ cm (β, single crystal, in the basal plane, 298 K).", "Measured: resistivity 13.08 μΩ cm (white tin, single crystal, along c, 273 K).", "Measured: resistivity 11.4 μΩ cm (average value).", "Measured: resistivity 13.1 μΩ cm (single crystal, along c, at normal temperature).", "Measured: resistivity 11 μΩ cm (white, 298 K).", "Measured: resistivity 9.9 μΩ cm (tetragonal, single crystal, in the basal plane, 293 K).", "Measured: resistivity 13.1 μΩ cm (single crystal, along c, 298 K)."], "ground_state": {"method": "r²SCAN", "program": "dft", "energy_above_hull_meV_per_atom": 126, "magnetic_order": "none"}, "notes_on_the_results": {"notes": ["In μΩ cm, the resistivity is 1207 times the transport coupling, λ_tr, over the square of the plasma energy in eV, times 0.99 for how fully 300 K excites the phonons, and times 0.97 for the rest: the current favours the states that scatter least, and the bands change within kT of the Fermi level. The rise with temperature and the value at 77 K are by Ziman's formula, which at 77 K lay 10 to 80% above the full Boltzmann equation in our tests.", "The wire is a square one along a, the best of three directions at right angles, whose walls scatter every electron diffusely.", "The mean free path isn't scaled to the converged plasma energy, and its convergence with the mesh for the Fermi surface wasn't checked. With an eighth of the points on the mesh for the Fermi surface, the resistivity comes out 1% lower, and changes by up to 2% along single directions, and the wire's differs by 3%. The full mesh's density of states is within 3% of the converged one. A narrower mesh of phonons, which stands for a supercell 12 Å wide, gave a λ that differs by under 1%. Plainly interpolated, some phonons would be imaginary, and only their correction on a finer mesh of k-points makes them real, so λ is rougher than usual.", "The remaining notes are on the crystal's structure and ground state.", "Another structure of this formula, a measured one (COD 9008568) in space group Fd-3m, lies 126 meV per atom below the crystal."]}, "run_times": {"this_property": ["r²SCAN single point (2 atoms, 160 k-points): 2 s on 4 vCPUs (Intel Xeon).", "r²SCAN relaxation, 2 runs (2 atoms): 17 s (2,048 k-points, 5 steps) and 53 s (3,993 k-points, 6 steps) on 4 vCPUs.", "r²SCAN DFPT electron–phonon coupling with its ground state, Boltzmann resistivity and Eliashberg equations, 2 runs (2 atoms): 11 min (648 k-points, 24-point q-mesh, 17,496-point fine k- and q-mesh) and 27 min (1,215 k-points, 45-point q-mesh, 23,040-point fine k- and q-mesh) on 16 vCPUs (AMD EPYC).", "Together these used 10 vCPU-hours."]}}